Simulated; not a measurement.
{"formula": "Ag6InGa", "space_group": "P4/mmm", "property": "plasma frequency and Fermi velocity", "method": {"name": "r²SCAN", "program": "The DFT code and BoltzTraP2 26.3.1", "known_error": "In our tests on 28 metals, its plasma frequencies missed the measured ones by 13% in the median and were mostly too high, most of all in the magnets Fe and FeSn, at 1.7 and 2.6 times the measured."}, "notes": ["BoltzTraP2 interpolated the bands from 918 irreducible k-points. The sums over the Fermi surface are at 300 K, without spin–orbit coupling. The plasma frequency is Drude's, unscreened. All electrons are taken to have one mean free path λ, which isn't calculated. Correlations that make electrons heavier are left out."], "structure": {"cell": {"a": 4.211, "c": 7.962}, "sites": [["Ag", "1a", 0, 0, 0], ["Ag", "1b", 0, 0, 0.5], ["Ag", "4i", 0, 0.5, 0.2587], ["In", "1c", 0.5, 0.5, 0], ["Ga", "1d", 0.5, 0.5, 0.5]], "relaxed_in": "r²SCAN", "starting_structure": "a calculated one from the Alexandria database"}, "values": {"plasma_frequency_eV": 8.02, "rms_fermi_velocity_1e5_m_per_s": 12.3, "resistivity_times_mean_free_path_1e-16_ohm_m2": 9.62}, "ground_state": {"method": "r²SCAN", "program": "dft", "energy_above_hull_meV_per_atom": 29, "magnetic_order": "none"}, "notes_on_the_results": {"notes": ["On their own k-mesh, these sums have 0.29 states per eV and atom at the Fermi level.", "The resistivity times λ is 9.62 × 10⁻¹⁶ Ω m² in the ab plane and 9.61 along c, with a harmonic mean of 9.62."]}, "run_times": {"this_property": ["r²SCAN single point with band energies, 2 runs (8 atoms, 300 k-points): 16 s (bands at 65 k-points) and 25 s (bands at 147 k-points) on 4 vCPUs (AMD EPYC).", "r²SCAN single point with band energies, 5 runs (8 atoms, 300 k-points): from 9 s (bands at 354 k-points) to 17 s (bands at 320 k-points) on 16 vCPUs (AMD EPYC), summing to 73 s.", "BoltzTraP2, band interpolation and Boltzmann transport, 4 runs (8 atoms, 6 bands): from 9 s (65 irreducible k-points) to 18 s (918 irreducible k-points) on 4 vCPUs (Intel Xeon), summing to 51 s.", "Together these used 26 vCPU-minutes."]}}